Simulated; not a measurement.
{"formula": "MgS", "space_group": "F-43m", "property": "point defect", "of": {"defect": "Al on Mg's site"}, "method": {"name": "r²SCAN supercell at one k-point, searched from several starting structures in PBEsol, corrected for its size, and set against HSE06's band edges", "program": "VASP 6.6.1, with our DFT code for the band edges and the permittivity, and pydefect 0.10.1 for the correction", "known_error": "Twenty donors' levels were 0.15 eV from measured ones on average, but the seven deeper than 0.1 eV were 0.4 off and the worst 1.4; formation energies were 0.5 eV off for Schottky and Frenkel pairs, nearly all in halides, and a like calculation of neutral oxygen vacancies was 0.8 eV off."}, "notes": ["Charges from +1 to −1 were calculated, in a supercell of 54 atoms whose images lie 12.0 Å apart. There, at one mean-value k-point, away from Γ, VASP relaxed eleven defect structures with PBEsol, and then, with r²SCAN, the best at each charge that the defect held. A relaxation stops, often at its first step in the second functional, once it is predicted to gain under 4 meV more in the first or 8 meV in the second, and that gain is counted. One that runs out of steps may have up to 50 meV left. The size correction (after Kumagai and Oba) uses a static permittivity of 6.2.", "Aligned by the mean electrostatic potential, HSE06's valence-band top lies 0.44 eV below r²SCAN's, and its conduction-band bottom 0.04 eV below r²SCAN's, whose gap is 4.13 eV with the supercell's settings. Unless it is said below, a deep level stays put while those edges move, so its depth changes by that edge's shift.", "The remaining notes are on the crystal's structure and ground state.", "The gap in r²SCAN is typically 20 to 30% too narrow, by our tests."], "caution": "Some of these results are doubtful; see the notes after them.", "values": {"host_band_gap_eV": 4.53, "stable_charges": [1, 0], "further_charges_may_be_stable": true, "transition_levels": [{"charges": "+1/0", "above_valence_band_eV": null, "below_conduction_band_eV": null}], "formation_energy_with_fermi_level_at_valence_band_top_eV": {"+1": -2.78, "0": null, "-1": 5.86}, "formation_energy_with_fermi_level_in_mid_gap_eV": -0.52, "growth_for_these_energies": {"favours_the_defect": "most", "chemical_potentials_from_elements_at_0_K_eV": {"Al": 0.0, "Mg": -1.12}, "in_equilibrium_with": ["elemental Al", "solid MgAl₂S₄ from the Materials Project"]}, "unpaired_electrons": {"+1": 0, "0": 1}}, "structure": {"cell": {"a": 5.663}, "sites": [["Mg", "4a", 0, 0, 0], ["S", "4c", 0.25, 0.25, 0.25]], "relaxed_in": "r²SCAN", "starting_structure": "a calculated one from the Open Quantum Materials Database"}, "ground_state": {"method": "r²SCAN", "program": "our DFT code", "energy_above_hull_meV_per_atom": 31, "magnetic_order": "none"}, "notes_on_the_results": {"notes": ["It isn't known whether the defect can turn negative.", "At a charge of +1, it has 4 S at 2.30 Å, where Mg had 4 S at 2.45 Å. At a charge of 0 the defect has the localised electron. 35% of its orbital is on one Al, with 47% in all on three S nearby. The Al's 4 bonds to S, of 2.30 Å, lengthen by between 0.09 and 0.22 Å. The Al moves 0.38 Å relative to those neighbours.", "At a charge of −1 it or the atoms near it can rearrange, but the best such structure that was found misses being stable by 0.16 eV where it comes nearest: it has 3 S at 2.37 Å and 2 Mg at 2.88 Å, where Mg had 4 S at 2.45 Å (of which 1 S is now 3.77 Å away), and lies 1.3 Å off the site.", "The following capture's numbers are only for information, and aren't settled, since the energy of one of its two charges isn't. At a charge of 0 the defect can capture a hole from the valence-band top, which frees 3.95 eV. The atoms then move, by 3.6 amu^½ Å in mass-weighted distance, and give 1.20 eV to phonons, so the emission peaks at 2.75 eV. Of that relaxation, 0.20 eV is the correction for the cell's size, mostly for the ions' polarisation beyond it. The motion and its forces are only those within the cell. By the forces that set off that motion, the phonons' mean energy is 36 meV, and so the Huang–Rhys factor is 34. That makes the band 0.49 eV wide at half its height in the cold, and 0.63 eV at 300 K. The two states' parabolas cross 1.6 eV up, which is the classical barrier to capture without light. Any error in HSE06's gap passes into these energies.", "At a charge of 0 the electron is loosely trapped. In our tests such ones came out up to 1.1 eV deeper than in HSE06, so that charge's energy and levels aren't settled.", "These numbers aren't settled, and are only for information. With the Fermi level at the valence-band top, the formation energy came out at 1.17 eV at a charge of 0. A localised carrier's energy is from an orbital of the distorted cell without it, and moves with its band edge from r²SCAN to HSE06. Counted from the valence-band top, the runs put the level (+1/0) at 3.95 eV.", "With the Fermi level less than 2.78 eV above the valence-band top its energy is below zero, so it would form until it had pushed the Fermi level back.", "Only the nearest neighbours are listed, so longer bonds may be left out. HSE06 often makes so wide a gap too narrow, by a few tenths of an eV or, in the widest, by over 2 eV, so levels may lie further from one edge or both than is given, and one just inside the true gap may be missed. The edges' error also passes into the formation energies of charged states, and of those with a shallow or localised carrier.", "The remaining notes are on the crystal's structure and ground state.", "The crystal lies 31 meV per atom above another structure of this formula, a measured one (COD 9008672) in space group Fm-3m."]}, "run_times": {"this_property": ["Our DFT code, r²SCAN single point (2 atoms, 6×6×6 k-mesh): 3 s on 4 vCPUs (Intel Xeon Platinum 8488C).", "Our DFT code, HSE06 single point with band energies (2 atoms, 5×5×5 k-mesh, bands at 2 k-points): 6 s on 16 vCPUs (AMD EPYC).", "Our DFT code, r²SCAN single point with band energies (2 atoms, 7×7×7 k-mesh, bands at 4 k-points): 3 s on 4 vCPUs (AMD EPYC 9R45).", "Our DFT code, r²SCAN DFPT Γ-point phonons, permittivity and Born charges with their ground state (2 atoms, 6×6×6 k-mesh, further k-points of its own for the field's response): 6 s on 4 vCPUs (Intel Xeon 6975P-C).", "pydefect, finite-size charge corrections, 15 runs: 2 to 4 s each on 4 vCPUs (AMD EPYC), summing to 33 s.", "Its runs, timed or not, include those on the perfect crystal, and any on an element, but not those behind its hull of competing phases."]}}